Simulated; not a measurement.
{"formula": "ZnMnF5", "space_group": "C2/c", "property": "band gap", "method": {"name": "HSE06, without phonons or spin–orbit coupling", "program": "dft", "known_error": "In our tests on 44 magnetic insulators of 3d metals, HSE06 missed the measured gap, mostly an edge of absorption, by 0.7 eV on average, and was usually too wide."}, "notes": ["Whether the gap is direct is judged in the zone of the magnetic cell, which is twice as large as the crystal's primitive cell and folds its bands.", "Excitations within a partly filled d shell can absorb light far below this gap.", "The remaining notes are on the crystal's structure and ground state.", "r²SCAN+U can choose the wrong magnetic order, or give one to a crystal that really has none."], "values": {"band_gap_eV": 3.86, "gap_type": "indirect", "least_direct_gap_eV": 3.96, "sizes_of_the_largest_moments_within_atomic_spheres_μB": {"Mn": 3.28}}, "structure": {"cell": {"a": 8.632, "b": 5.965, "c": 7.848, "beta": 118.87}, "sites": [["Zn", "4e", 0, 0.4747, 0.25], ["Mn", "4a", 0, 0, 0], ["F", "4e", 0, 0.1435, 0.25], ["F", "8f", 0.0309, 0.2984, 0.9492], ["F", "8f", 0.2409, 0.0387, 0.642]], "relaxed_in": "r²SCAN+U (U = 1.7 eV on Mn)", "starting_structure": "a calculated one from the Materials Project"}, "ground_state": {"method": "r²SCAN+U", "program": "dft", "energy_above_hull_meV_per_atom": 34, "band_gap_eV": 2.05, "magnetic_order": "antiferromagnetic"}, "run_times": {"this_property": ["HSE06 single point with band energies (28 atoms, 24 k-points, bands at 5 k-points, spin-polarised): 2.1 min on 16 vCPUs (Intel Xeon)."]}}